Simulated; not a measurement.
{"formula": "CH8CuN2O5P2", "space_group": "C2/c", "property": "magnetic ground state among collinear orders", "method": {"name": "r²SCAN+rVV10", "program": "dft", "known_error": "On insulators without a U in our tests, it told rightly whether a magnet has a net moment or is an antiferromagnet in 124 of 135, missed measured ordered moments by 0.4 μB on average, and gave an order to 9 of 22 that really have none. Its competing phases and elements may have used any of our builds. Put on one zero, their energies agreed within 0.13 meV per atom in nine of ten, but about one magnetic run in fifty ended in another state."}, "notes": ["The moments are spins alone, and a site's is that within a sphere whose radius is about 0.4 of its atom's shortest bond.", "A label such as O2 counts that element's sites, in the structure's order.", "r²SCAN binds monovalent Cu in oxides too weakly against divalent Cu and the metal, by about 0.1 eV for each Cu atom in our test against measurement. So it makes Cu₂O unstable against CuO and Cu, though the real one is stable.", "Without a U, the gap in r²SCAN+rVV10 of a compound with moments on an open d shell can be several times too narrow."], "caution": "Some of these results are doubtful; see the notes after them.", "structure": {"cell": {"a": 11.878, "b": 7.375, "c": 8.174, "beta": 99.43}, "sites": [["N", "8f", 0.074, 0.4275, 0.3619], ["H", "8f", 0.0652, 0.4368, 0.8785], ["H", "8f", 0.1142, 0.3526, 0.4581], ["H", "8f", 0.2235, 0.0483, 0.3421], ["H", "8f", 0.2263, 0.2589, 0.1704], ["Cu", "4a", 0, 0, 0], ["C", "4e", 0, 0.3344, 0.25], ["P", "8f", 0.1795, 0.1245, 0.7963], ["O", "4e", 0, 0.1635, 0.25], ["O", "8f", 0.0973, 0.1784, 0.913], ["O", "8f", 0.1361, 0.1337, 0.6109]], "relaxed_in": "r²SCAN+rVV10", "starting_structure": "a measured one from the Crystallography Open Database"}, "values": {"magnetic_order": "ferromagnetic", "kind_of_order_is_decided_in_this_method": false, "net_moment_μB_per_formula_unit": 1.0, "magnetisation_T": 0.066, "site_moments_μB": {"Cu": 0.73, "O2": 0.05, "O3": 0.05}, "list_of_orders": [{"order": "spins opposed in all of the Cu–Cu pairs at 4.09 Å and half at 6.99 Å", "energy_meV_per_magnetic_atom": -0.1}, {"order": "spins opposed in all of the Cu–Cu pairs at 4.09 Å and none at 6.99 Å", "energy_meV_per_magnetic_atom": -0.1}, {"order": "spins opposed in all of the Cu–Cu pairs at 4.09 Å and all at 6.99 Å", "energy_meV_per_magnetic_atom": 0.0}, {"order": "spins opposed in half of the Cu–Cu pairs at 4.09 Å and none at 6.99 Å", "energy_meV_per_magnetic_atom": 0.0}, {"order": "parallel spins", "energy_meV_per_magnetic_atom": 0}]}, "ground_state": {"method": "r²SCAN+rVV10", "program": "dft", "energy_above_hull_meV_per_atom": 246}, "notes_on_the_results": {"notes": ["By their coarse meshes of k-points, the list's energies can be several meV off.", "The lowest orders that were compared lie within 1 meV per magnetic atom of each other, so in this method the crystal would order only below about 10 K, if at all, unless other pairs of spins couple more strongly.", "Its volume ends 5% smaller than in the measured structure from which it began. The calculation leaves out thermal and zero-point expansion.", "The magnetic order is undecided, since the lowest states are too close to rank with confidence. One of them has opposed spins and no net moment, and the values are for another.", "No state is clearly lower than this one, of those found from nine collinear starts. The list's distances and energies, per Cu, are from rougher runs with fewer k-points, on the structure relaxed from parallel spins. With the two compared states relaxed and with the full k-points, the lowest of them lies 0.1 meV per Cu below this state, which is too little to count. The gap depends on the order: in r²SCAN+rVV10 and on the same k-points, another state, with opposed spins and no net moment, has a gap that is 0.21 eV wider. The list leaves out further states, from 0.0 up."]}}